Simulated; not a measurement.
{"title": "The residual resistivity of NiAl (CsCl type) with Cu on sites of Ni, 25.0 for each 100 of all its sites, which is 50% of its Ni sites", "composition, at.%": {"Ni": 25.0, "Al": 50.0, "Cu": 25.0}, "the perfect crystal": "NiAl (CsCl type), Pm-3m (221)", "series": ["The residual resistivity of NiAl (CsCl type) with Cu on sites of Ni", "The residual resistivity of NiAl (CsCl type) with defects, about 25 for each 100 of all the crystal's sites", "The residual resistivity of aluminides with Cu on sites of the other element, about 25 for each 100 of all the crystal's sites"], "method": "The Kubo–Greenwood formula, summed by our own script on the levels and velocities of plane-wave PAW DFT in VASP 6.6.1, in r²SCAN, PBEsol and LDA, all on structures that PBEsol relaxed at 400 eV on 2×2×2 k-points. Each method has one self-consistent run on each cell, on 8 other inequivalent k-points, at 400 eV, with a Gaussian smearing of 0.1 eV and the PBE PAW datasets Al, Ni and Cu. These cells have no spin, since PBEsol, begun with parallel moments, had kept none over 0.15 μB by the end of its relaxation, though its iterations can lose weak ones. A periodic cell conducts perfectly by itself, so each one's conductivity, as a mean over directions, was summed with an added scattering rate η of 0.1 to 0.5 eV (a Lorentzian's half width), and fitted to 1/(ρ + aη) + cη. The result is the cells' mean ρ, and the extrapolation is our own. The atoms are at rest, so it leaves out phonons, as well as grain boundaries, surfaces, spin–orbit coupling and localisation beyond the cell.", "structures found by": "Three supercells of different shapes each had 106 Ni and 106 Al sites. In each, 53 random Ni atoms were replaced by Cu. Each cell was shaken and relaxed on the learned potential PET-MAD, and PBEsol then relaxed its atoms and its cell. The disorder is frozen in, and wasn't annealed. We didn't calculate whether the crystal would hold so much, or would hold it in this form, so a real film may instead have other defects, clusters or a second phase.", "our tests": "We compared about 680 of our results with about 3 defects for each 100 sites, in PBEsol, with the dilute limit by another method and program, which they needn't match exactly. In hosts with ample carriers, about 530 defects with no spin gave a median of 0.99 times that limit, with four fifths between 0.78 and 1.22 times, and all between 0.3 and 2.5. Another 70 weak scatterers, whose limit is under 5 µΩ·cm, gave 0.8 to 2.3 times, and 34 that were run with spin 0.2 to 1.9. In semimetals and other hosts with few carriers, 46 gave 0.1 to 3.3 times. That leaves out the cases that we call unresolved and ten whose guests lay in another place, and no larger amount was compared. The functionals share these errors, so their spread is no bound on them.", "lab check": "This method narrowly passed its lab check on crystals. r²SCAN (or PBEsol, for three with moments) was off by a factor of 1.32 on average, where our limit for passing is 1.35, against the measured residual resistivities of 21 crystals with 2 to 26% of vacancies or solutes. It gave 0.6 to 1.3 times the measured value, but 3.5 times for one nitride whose perfect crystal is unstable. It put in the right order all ten pairs that differ only in amount, and whose measured values differ by over 20%. None had interstitials or exchanged atoms, and none was of NiAl, TiN, Ru, Mo, Rh or Ir.", "results": {"r²SCAN": {"the residual resistivity, in µΩ·cm": 7.6, "the same from each cell alone, µΩ·cm": [7.4, 6.2, 9.2], "the same from η of 0.2 to 0.6 eV, µΩ·cm": 9.0, "the same for the perfect crystal, which should give zero, µΩ·cm": 0.3, "states at the Fermi level, per eV and atom": 0.21, "the perfect crystal's states there": 0.38}, "PBEsol": {"the residual resistivity, in µΩ·cm": 7.0, "the same from each cell alone, µΩ·cm": [6.8, 5.9, 8.3], "the same from η of 0.2 to 0.6 eV, µΩ·cm": 8.3, "the same for the perfect crystal, which should give zero, µΩ·cm": 0.3, "states at the Fermi level, per eV and atom": 0.22, "the perfect crystal's states there": 0.39}, "LDA": {"the residual resistivity, in µΩ·cm": 6.7, "the same from each cell alone, µΩ·cm": [6.4, 5.8, 7.9], "the same from η of 0.2 to 0.6 eV, µΩ·cm": 7.9, "the same for the perfect crystal, which should give zero, µΩ·cm": 0.3, "states at the Fermi level, per eV and atom": 0.22, "the perfect crystal's states there": 0.39}}, "the methods' range, as % of their mean": 13, "the resistivity over the number of defects for each 100 of all the sites, µΩ·cm": {"r²SCAN": 0.3, "PBEsol": 0.28, "LDA": 0.27}, "each element's rough share of the states at the Fermi level within the atoms' spheres, in r²SCAN, %": {"Ni": 62, "Al": 14, "Cu": 24}, "the relaxed cells, in PBEsol": {"density, g/cm³": 5.99, "the perfect crystal's density, g/cm³": 6.1, "swelling over the perfect crystal with as many sites, % by volume (unsure by 0.5 points or more)": 4.7, "the largest principal strain of any cell against the perfect crystal, at equal volumes, % (unsure by up to 2 points)": 0.3, "rms move of the atoms from their sites, Å": 0.05, "shortest and typical distance from an atom of the first element to the nearest of the second, Å": {"Cu–Cu": [2.81, 2.88], "Cu–Ni": [2.81, 2.87], "Cu–Al": [2.47, 2.51], "Ni–Ni": [2.86, 2.9], "Ni–Al": [2.43, 2.47], "Al–Al": [2.73, 2.83]}}, "the first cell": {"vectors, Å": [[-0.008, -11.573, 5.794], [2.908, -5.807, -11.634], [14.519, 2.906, 2.902]], "atoms, Å": [["Al", 4.3, -10.1, -7.31], ["Al", 4.35, -15.89, -4.32], ["Al", 4.36, -13.09, -4.36], ["Al", 4.37, -13.1, -1.44], ["Al", 4.31, -10.09, -4.38], ["Al", 4.32, -10.1, -1.45], ["Al", 4.35, -10.09, 1.41], ["Al", 4.35, -10.06, 4.37], ["Al", 4.3, -7.24, -7.28], ["Al", 4.33, -7.22, -4.41], ["Al", 4.29, -7.23, -1.46], ["Al", 4.33, -7.22, 1.44], ["Al", 4.39, -7.25, 4.36], ["Al", 4.34, -4.34, -7.25], ["Al", 4.37, -4.39, -4.44], ["Al", 4.3, -4.38, -1.45], ["Al", 4.28, -4.34, 1.45], ["Al", 7.28, -10.14, -7.27], ["Al", 4.37, -13.06, 1.36], ["Al", 4.31, -1.48, -1.43], ["Al", 4.31, -1.47, 1.48], ["Al", 7.23, -15.89, -4.38], ["Al", 7.24, -13.07, -4.42], ["Al", 7.21, -13.02, -1.43], ["Al", 7.3, -10.11, -4.39], ["Al", 7.28, -10.15, -1.45], ["Al", 7.24, -10.15, 1.42], ["Al", 7.23, -10.08, 4.33], ["Al", 7.25, -7.25, -7.28], ["Al", 7.27, -7.22, -4.36], ["Al", 7.29, -7.21, -1.54], ["Al", 7.23, -7.23, 1.49], ["Al", 7.2, -7.2, 4.37], ["Al", 10.17, -12.98, -4.43], ["Al", 7.22, -4.36, -7.27], ["Al", 7.24, -4.38, -4.36], ["Al", 7.3, -4.38, -1.54], ["Al", 7.25, -4.37, 1.49], ["Al", 10.12, -10.19, -7.23], ["Al", 7.24, -13.02, 1.39], ["Al", 7.28, -1.46, -1.49], ["Al", 7.25, -1.44, 1.47], ["Al", 10.13, -7.26, -7.28], ["Al", 10.14, -15.91, -4.38], ["Al", 10.19, -12.98, -1.44], ["Al", 10.15, -10.16, -4.4], ["Al", 10.18, -10.15, -1.47], ["Al", 10.21, -10.12, 1.39], ["Al", 10.23, -10.1, 4.35], ["Al", 10.12, -7.29, -4.35], ["Al", 10.18, -7.24, -1.49], ["Al", 10.26, -7.23, 1.44], ["Al", 10.25, -7.21, 4.36], ["Al", 13.1, -12.96, -4.4], ["Al", 10.16, -4.35, -7.29], ["Al", 10.17, -4.3, -4.34], ["Al", 10.19, -4.32, -1.51], ["Al", 10.27, -4.35, 1.45], ["Al", 10.25, -4.35, 4.38], ["Al", 10.2, -1.46, -4.39], ["Al", 10.21, -1.5, -1.48], ["Al", 10.25, -1.47, 1.42], ["Al", 13.15, -7.26, -7.25], ["Al", 10.22, 1.46, 1.43], ["Al", 13.06, -12.96, -1.47], ["Al", 13.12, -10.18, -4.37], ["Al", 13.08, -10.18, -1.49], ["Al", 13.02, -10.12, 1.38], ["Al", 13.05, -10.1, 4.39], ["Al", 13.15, -7.26, -4.36], ["Al", 13.08, -7.23, -1.48], ["Al", 13.0, -7.22, 1.41], ["Al", 13.03, -7.23, 4.38], ["Al", 13.06, -7.2, 7.19], ["Al", 13.09, -4.34, -7.25], ["Al", 13.08, -4.34, -4.38], ["Al", 13.05, -4.32, -1.46], ["Al", 13.04, -4.29, 1.44], ["Al", 13.05, -4.3, 4.37], ["Al", 15.93, -10.13, -4.41], ["Al", 13.02, -1.46, -4.42], ["Al", 13.06, -1.48, -1.41], ["Al", 13.07, -1.5, 1.4], ["Al", 13.08, -1.49, 4.41], ["Al", 13.08, 1.45, 1.37], ["Al", 16.0, -4.36, -7.21], ["Al", 15.97, -12.98, -1.42], ["Al", 15.92, -10.17, -1.47], ["Al", 15.98, -10.18, 1.42], ["Al", 1.4, -13.05, 1.44], ["Al", 15.95, -7.22, -4.39], ["Al", 15.95, -7.19, -1.52], ["Al", 1.47, -10.08, -1.47], ["Al", 1.41, -10.1, 1.44], ["Al", 1.41, -10.11, 4.32], ["Al", 16.01, -4.38, -4.37], ["Al", 15.98, -4.35, -1.5], ["Al", 1.45, -7.21, -1.44], ["Al", 1.4, -7.2, 1.42], ["Al", 4.32, -13.05, -7.3], ["Al", 16.04, -1.43, -4.38], ["Al", 1.44, -4.36, -4.38], ["Al", 1.42, -4.37, -1.44], ["Al", 1.42, -4.35, 1.45], ["Al", 1.41, -1.49, -1.47], ["Al", 4.35, -7.31, -10.14], ["Ni", 2.9, -11.61, -8.7], ["Ni", 2.91, -14.45, -2.92], ["Ni", 2.89, -8.72, -8.73], ["Ni", 2.9, -8.7, -5.82], ["Ni", 2.89, -8.68, -2.92], ["Ni", 2.88, -8.65, 0.01], ["Ni", 2.92, -5.79, -8.74], ["Ni", 2.88, -5.79, -5.85], ["Ni", 2.88, -5.79, 0.01], ["Ni", 2.89, -2.9, -5.78], ["Ni", 2.89, -2.9, -0.01], ["Ni", 5.77, -14.5, -5.86], ["Ni", 5.83, -14.46, -2.92], ["Ni", 5.77, -11.55, -0.03], ["Ni", 5.81, -8.71, -8.71], ["Ni", 5.81, -8.68, 2.87], ["Ni", 5.82, -8.69, 5.82], ["Ni", 5.81, -5.82, -5.83], ["Ni", 5.77, -5.81, -2.91], ["Ni", 5.77, -5.78, 2.88], ["Ni", 5.83, -2.93, -5.81], ["Ni", 8.65, -11.59, -5.82], ["Ni", 8.71, -11.57, 0.01], ["Ni", 8.71, -8.68, -5.83], ["Ni", 8.71, -8.71, -2.91], ["Ni", 8.72, -5.79, -8.76], ["Ni", 8.76, -5.78, -2.94], ["Ni", 8.7, -2.87, -2.93], ["Ni", 11.63, -11.58, -5.88], ["Ni", 11.6, -11.59, -2.96], ["Ni", 11.6, -11.56, -0.03], ["Ni", 11.62, -8.67, -0.07], ["Ni", 11.64, -8.69, 2.89], ["Ni", 11.6, -8.67, 5.83], ["Ni", 11.6, -5.79, -0.06], ["Ni", 11.65, -5.78, 2.9], ["Ni", 11.64, -5.77, 5.79], ["Ni", 11.61, -2.94, -5.86], ["Ni", 11.65, -2.88, -2.95], ["Ni", 11.6, -2.92, -0.04], ["Ni", 11.62, -2.87, 2.91], ["Ni", 11.6, -0.01, -0.01], ["Ni", 14.55, -11.61, -2.91], ["Ni", 14.5, -11.59, 0.02], ["Ni", 14.52, -8.69, -5.8], ["Ni", 14.54, -8.7, -2.89], ["Ni", 14.55, -8.66, 5.78], ["Ni", 14.52, -5.78, -5.82], ["Ni", 14.5, -5.76, -2.93], ["Ni", 14.5, -5.76, 5.77], ["Ni", 14.55, -2.91, -0.02], ["Ni", 14.48, -2.87, 2.89], ["Ni", 14.52, -0.03, -0.02], ["Cu", 17.42, -2.9, -8.7], ["Cu", 2.88, -14.49, -5.84], ["Cu", 2.88, -11.6, -5.82], ["Cu", 2.89, -11.6, -2.93], ["Cu", 2.88, -11.59, -0.01], ["Cu", 2.91, -11.58, 2.88], ["Cu", 2.9, -8.66, 2.88], ["Cu", 2.89, -5.8, -2.94], ["Cu", 2.9, -5.78, 2.93], ["Cu", 2.91, -2.91, -2.94], ["Cu", 2.86, 0.01, -0.01], ["Cu", 5.78, -11.59, -5.82], ["Cu", 5.78, -11.57, -2.92], ["Cu", 5.75, -11.57, 2.89], ["Cu", 5.8, -8.68, -5.85], ["Cu", 5.8, -8.68, -2.91], ["Cu", 5.82, -8.65, -0.03], ["Cu", 5.8, -5.81, -8.72], ["Cu", 5.81, -5.78, -0.03], ["Cu", 5.79, -2.92, -2.91], ["Cu", 5.82, -2.92, -0.02], ["Cu", 5.79, -2.91, 2.9], ["Cu", 5.79, -0.01, 0.01], ["Cu", 8.7, -14.45, -2.91], ["Cu", 8.71, -11.6, -2.92], ["Cu", 8.73, -11.57, 2.88], ["Cu", 8.72, -8.65, -0.01], ["Cu", 8.74, -8.67, 2.9], ["Cu", 8.72, -8.66, 5.78], ["Cu", 8.72, -5.8, -5.82], ["Cu", 8.74, -5.78, 0.0], ["Cu", 8.75, -5.79, 2.93], ["Cu", 8.71, -2.9, -5.82], ["Cu", 8.7, -2.92, 0.01], ["Cu", 8.75, -2.89, 2.91], ["Cu", 8.74, 0.0, -0.02], ["Cu", 11.64, -14.45, -2.93], ["Cu", 11.64, -11.57, 2.9], ["Cu", 11.63, -8.7, -5.84], ["Cu", 11.63, -8.73, -2.94], ["Cu", 11.64, -5.82, -8.75], ["Cu", 11.62, -5.82, -5.82], ["Cu", 11.63, -5.8, -2.96], ["Cu", 11.66, 0.01, 2.9], ["Cu", 14.55, -14.45, -2.94], ["Cu", 14.47, -11.58, 2.86], ["Cu", 14.53, -8.67, -0.01], ["Cu", 14.49, -8.67, 2.86], ["Cu", 14.52, -5.74, -0.01], ["Cu", 14.46, -5.77, 2.89], ["Cu", 14.54, -2.88, -5.81], ["Cu", 14.52, -2.89, -2.94], ["Cu", 14.47, -0.01, 2.89]]}, "run_times": ["relaxations with the learned potential PET-MAD, and not DFT, 4 runs (212 atoms): 32 to 40 s each on 4 vCPUs (AMD EPYC).", "PBEsol test for moments, in VASP, 4 runs (212 atoms): 1,815 to 2,305 s each on 32 vCPUs (AMD EPYC).", "PBEsol relaxation, in VASP, 4 runs (212 atoms): 535 to 2,585 s each on 32 vCPUs (AMD EPYC, Intel Xeon).", "r²SCAN single point with optical matrix elements, in VASP, 6 runs (212 atoms): 2,941 to 4,125 s each on 32 vCPUs (AMD EPYC, Intel Xeon).", "PBEsol single point with optical matrix elements, in VASP, 6 runs (212 atoms): 1,692 to 2,919 s each on 32 vCPUs (AMD EPYC).", "LDA single point with optical matrix elements, in VASP, 6 runs (212 atoms): 1,559 to 3,003 s each on 32 vCPUs (AMD EPYC, Intel Xeon)."]}